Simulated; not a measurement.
{"formula": "CoP3", "space_group": "Im-3", "property": "formation and cohesive energy", "units": {"formation energy": "eV per atom", "cohesive energy": "eV per atom"}, "notes": ["The measured volume is a single paper's, mostly at room temperature, and other papers' can differ from it by 1 or 2%.", "These energies are for 0 K, without zero-point motion, and without spin–orbit coupling unless their method names it.", "The starting structure is a measured one from the Crystallography Open Database, with 16 atoms in the primitive cell.", "A method without structure_from relaxed the crystal itself. Its time sums all of its runs on this crystal, with any search of magnetic orders. A method with structure_from starts from that ground state, whose runs its time leaves out, and so does one with relaxed_again_from, which then relaxes the crystal by its own method. Runs on elements and free atoms, which many crystals share, are mostly left out too. Machines differ, so like runs' times can differ severalfold. K-points are counted before symmetry."], "calculated": {"learned potentials": [{"method": "MACE-MPA-0 (a learned potential that was trained on PBE), at its own relaxed structure and not DFT's", "program": "UPET 0.3.1; MACE 0.3.16; ASE 3.30", "values": {"formation energy": -0.492}, "vCPU_hours": 0.27, "longest_run": "The learned potentials MACE-MPA-0, PET-MAD, PET-OMat and PET-OMATPES, relaxation in each (10 atoms): 42 s on 4 vCPUs (AMD EPYC)", "time_is_shared_with": ["PET-OMATPES", "PET-OMat"]}, {"method": "PET-OMat (a learned potential that was trained on PBE), at its own relaxed structure and not DFT's", "program": "UPET 0.3.1; MACE 0.3.16; ASE 3.30", "values": {"formation energy": -0.521}, "vCPU_hours": 0.27, "longest_run": "The learned potentials MACE-MPA-0, PET-MAD, PET-OMat and PET-OMATPES, relaxation in each (10 atoms): 42 s on 4 vCPUs (AMD EPYC)", "time_is_shared_with": ["PET-OMATPES", "MACE-MPA-0"]}, {"method": "PET-OMATPES (a learned potential that was trained on r²SCAN), at its own relaxed structure and not DFT's", "program": "UPET 0.3.1; MACE 0.3.16; ASE 3.30", "notes": ["In our tests against r²SCAN, PET-OMATPES's formation energies were typically 0.1 eV too low for each Co (with a scatter of 0.1)."], "values": {"formation energy": -0.499}, "vCPU_hours": 0.27, "longest_run": "The learned potentials MACE-MPA-0, PET-MAD, PET-OMat and PET-OMATPES, relaxation in each (10 atoms): 42 s on 4 vCPUs (AMD EPYC)", "time_is_shared_with": ["PET-OMat", "MACE-MPA-0"]}], "the local density approximation": [{"method": "LDA", "program": "our DFT code", "notes": ["Its PAW files were made for PBE, and in tests two programs' LDA formation energies typically differed by 0.01 eV per atom, and by 0.02 in oxides."], "values": {"formation energy": -0.666}, "volume_above_measured_percent": -4.5, "vCPU_hours": 0.099, "longest_run": "Our DFT code, LDA relaxation (16 atoms, 6×6×6 k-mesh, 5 steps): 15 s on 4 vCPUs (AMD EPYC)"}], "GGAs": [{"method": "AM05", "program": "VASP 6.6.1", "values": {"formation energy": -0.622}, "volume_above_measured_percent": -3.2}, {"method": "BLYP", "program": "our DFT code", "values": {"formation energy": -0.383}, "volume_above_measured_percent": 6.8, "vCPU_hours": 0.11, "longest_run": "Our DFT code, BLYP relaxation (16 atoms, 6×6×6 k-mesh, 6 steps): 20 s on 4 vCPUs (AMD EPYC)"}, {"method": "PBE", "program": "VASP 6.6.1", "values": {"formation energy": -0.534}, "volume_above_measured_percent": 0.6}, {"method": "PBE", "program": "our DFT code", "values": {"formation energy": -0.537}, "volume_above_measured_percent": 0.5, "vCPU_hours": 0.13, "longest_run": "Our DFT code, PBE relaxation (16 atoms, 6×6×6 k-mesh, 4 steps): 32 s on 4 vCPUs (AMD EPYC)"}, {"method": "PBEsol", "program": "our DFT code", "values": {"formation energy": -0.626}, "volume_above_measured_percent": -2.7, "vCPU_hours": 0.1, "longest_run": "Our DFT code, PBEsol relaxation (16 atoms, 6×6×6 k-mesh, 5 steps): 16 s on 4 vCPUs (AMD EPYC)"}, {"method": "PBEsol", "program": "VASP 6.6.1", "values": {"formation energy": -0.621}, "volume_above_measured_percent": -2.7}, {"method": "revPBE", "program": "our DFT code", "values": {"formation energy": -0.479}, "volume_above_measured_percent": 1.8, "vCPU_hours": 0.11, "longest_run": "Our DFT code, revPBE relaxation (16 atoms, 6×6×6 k-mesh, 5 steps): 18 s on 4 vCPUs (AMD EPYC)"}, {"method": "RPBE", "program": "our DFT code", "values": {"formation energy": -0.458}, "volume_above_measured_percent": 2.3, "vCPU_hours": 0.1, "longest_run": "Our DFT code, RPBE relaxation (16 atoms, 6×6×6 k-mesh, 5 steps): 16 s on 4 vCPUs (AMD EPYC)"}], "GGAs with dispersion forces": [{"method": "BEEF-vdW", "program": "VASP 6.6.1", "values": {"formation energy": -0.442}, "volume_above_measured_percent": 1.3}, {"method": "optB86b-vdW", "program": "VASP 6.6.1", "values": {"formation energy": -0.545}, "volume_above_measured_percent": -0.2}, {"method": "optB88-vdW", "program": "VASP 6.6.1", "values": {"formation energy": -0.505}, "volume_above_measured_percent": 1.8}, {"method": "PBE+D3", "program": "our DFT code", "values": {"formation energy": -0.606}, "volume_above_measured_percent": -2.7, "vCPU_hours": 0.18, "longest_run": "Our DFT code, PBE+D3 relaxation (16 atoms, 6×6×6 k-mesh, 5 steps): 39 s on 4 vCPUs (AMD EPYC)"}, {"method": "rev-vdW-DF2", "program": "VASP 6.6.1", "values": {"formation energy": -0.547}, "volume_above_measured_percent": -0.1}, {"method": "revPBE+D3", "program": "our DFT code", "values": {"formation energy": -0.624}, "volume_above_measured_percent": -4.6, "vCPU_hours": 0.099, "longest_run": "Our DFT code, revPBE+D3 relaxation (16 atoms, 6×6×6 k-mesh, 5 steps): 16 s on 4 vCPUs (AMD EPYC)"}, {"method": "rVV10", "program": "VASP 6.6.1", "values": {"formation energy": -0.449}, "volume_above_measured_percent": 3.7}, {"method": "vdW-DF-cx", "program": "VASP 6.6.1", "values": {"formation energy": -0.574}, "volume_above_measured_percent": -1.5}, {"method": "vdW-DF2", "program": "VASP 6.6.1", "values": {"formation energy": -0.331}, "volume_above_measured_percent": 10.6}, {"method": "vdW-DF3-opt2", "program": "VASP 6.6.1", "values": {"formation energy": -0.556}, "volume_above_measured_percent": -0.4}, {"method": "BEEF-vdW, with its ensemble's spread", "program": "VASP 6.6.1", "relaxed_again_from": "r²SCAN", "uncertainty_of_the_calculation": {"formation energy": 0.11}, "values": {"formation energy": -0.442}}], "meta-GGAs": [{"method": "LAK", "program": "VASP 6.6.1", "values": {"formation energy": -0.332}, "volume_above_measured_percent": 2.6}, {"method": "MS2", "program": "VASP 6.6.1", "values": {"formation energy": -0.511}, "volume_above_measured_percent": -0.5, "notes_on_the_results": {"notes": ["Its formation energy is from ferromagnetic fcc Co (space group Fm-3m, not its usual form) and black P (space group Cmce; measured enthalpies start from red P or else from white P, which lies higher)."]}}, {"method": "OFR2", "program": "VASP 6.6.1", "notes": ["In our tests this functional took one or more elements, which it isn't run on, to energies that seem too low by over 0.1 eV per atom. A compound could do the same."], "values": {"formation energy": -0.558}, "volume_above_measured_percent": -1.0}, {"method": "revTPSS", "program": "VASP 6.6.1", "notes": ["In our tests this functional took one or more elements, which it isn't run on, to energies that seem too low by over 0.1 eV per atom. A compound could do the same."], "values": {"formation energy": -0.513}, "volume_above_measured_percent": -2.2}, {"method": "r²SCAN", "program": "our DFT code", "values": {"formation energy": -0.511, "cohesive energy": 4.23}, "volume_above_measured_percent": -0.8, "vCPU_hours": 0.27, "longest_run": "Our DFT code, r²SCAN single point with band energies (16 atoms, 6×6×6 k-mesh, bands at 57 k-points): 73 s on 4 vCPUs (AMD EPYC 7571)", "notes_on_the_results": {"notes": ["Its formation energy is from ferromagnetic fcc Co (space group Fm-3m, lower in r²SCAN than its usual form) and black P (space group Cmce; measured enthalpies usually start from red P or else from white P, which lies higher)."]}}, {"method": "r²SCAN", "program": "VASP 6.6.1", "values": {"formation energy": -0.504, "cohesive energy": 4.23}, "volume_above_measured_percent": -0.9, "notes_on_the_results": {"notes": ["Its formation energy is from ferromagnetic fcc Co (space group Fm-3m, lower in r²SCAN than its usual form) and black P (space group Cmce; measured enthalpies start from red P or else from white P, which lies higher)."]}}, {"method": "r²SCAN", "program": "ABINIT 10.8.3", "values": {"formation energy": -0.502}, "volume_above_measured_percent": -0.4, "notes_on_the_results": {"notes": ["Its formation energy is from ferromagnetic fcc Co (space group Fm-3m, lower in r²SCAN than its usual form) and black P (space group Cmce; measured enthalpies start from red P or else from white P, which lies higher)."]}}, {"method": "r²SCAN+D3", "program": "our DFT code", "values": {"formation energy": -0.55}, "volume_above_measured_percent": -2.3, "vCPU_hours": 0.19, "longest_run": "Our DFT code, r²SCAN+D3 single point (16 atoms, 6×6×6 k-mesh, spin-polarised, light settings): 20 s on 4 vCPUs (AMD EPYC)"}, {"method": "r²SCAN+D4", "program": "our DFT code", "values": {"formation energy": -0.541}, "volume_above_measured_percent": -1.8, "vCPU_hours": 0.21, "longest_run": "Our DFT code, r²SCAN+D4 single point (16 atoms, 6×6×6 k-mesh, spin-polarised, light settings): 20 s on 4 vCPUs (AMD EPYC)"}, {"method": "r²SCAN+rVV10", "program": "our DFT code", "values": {"formation energy": -0.527, "cohesive energy": 4.43}, "volume_above_measured_percent": -1.4, "vCPU_hours": 0.29, "longest_run": "Our DFT code, r²SCAN+rVV10 single point (16 atoms, 4×4×4 k-mesh, spin-polarised): 21 s on 4 vCPUs (AMD EPYC)", "notes_on_the_results": {"notes": ["Its formation energy is from ferromagnetic fcc Co (space group Fm-3m, lower in r²SCAN+rVV10 than its usual form) and black P (space group Cmce; measured enthalpies start from red P or else from white P, which lies higher)."]}}, {"method": "r²SCAN-L", "program": "VASP 6.6.1", "notes": ["In our tests this functional took one or more elements, which it isn't run on, to energies that seem too low by over 0.1 eV per atom. A compound could do the same."], "values": {"formation energy": -0.486}, "volume_above_measured_percent": 0.7, "notes_on_the_results": {"notes": ["Its formation energy is from ferromagnetic fcc Co (space group Fm-3m, not its usual form) and black P (space group Cmce; measured enthalpies start from red P or else from white P, which lies higher)."]}}], "hybrid functionals": [{"method": "B3LYP", "program": "our DFT code", "values": {"formation energy": -0.381}, "volume_above_measured_percent": 3.2, "vCPU_hours": 2.1, "longest_run": "Our DFT code, B3LYP relaxation (16 atoms, 4×4×4 k-mesh, 5 steps): 3.2 min on 16 vCPUs (AMD EPYC)"}, {"method": "HSE06", "program": "our DFT code", "values": {"formation energy": -0.486}, "volume_above_measured_percent": -2.1, "vCPU_hours": 1.1, "longest_run": "Our DFT code, HSE06 relaxation (16 atoms, 4×4×4 k-mesh, 4 steps): 76 s on 16 vCPUs (AMD EPYC)", "notes_on_the_results": {"notes": ["Its formation energy is from ferromagnetic fcc Co (space group Fm-3m; HSE06 puts this form 146 meV per atom lower than hcp Co) and black P (space group Cmce; measured enthalpies usually start from red P or else from white P, which lies higher)."]}}, {"method": "HSE06+D3", "program": "our DFT code", "values": {"formation energy": -0.571}, "volume_above_measured_percent": -5.5, "vCPU_hours": 1.7, "longest_run": "Our DFT code, HSE06+D3 single point (16 atoms, 4×4×4 k-mesh, spin-polarised): 2.1 min on 16 vCPUs (Intel Xeon)"}, {"method": "HSEsol", "program": "our DFT code", "values": {"formation energy": -0.563}, "volume_above_measured_percent": -4.2, "vCPU_hours": 1.5, "longest_run": "Our DFT code, HSEsol single point (16 atoms, 4×4×4 k-mesh, spin-polarised): 2.1 min on 16 vCPUs (Intel Xeon)"}, {"method": "PBE0", "program": "our DFT code", "values": {"formation energy": -0.49}, "volume_above_measured_percent": -2.2, "vCPU_hours": 1.7, "longest_run": "Our DFT code, PBE0 single point (16 atoms, 4×4×4 k-mesh, spin-polarised): 2.1 min on 16 vCPUs (Intel Xeon)"}, {"method": "r²SCAN0", "program": "our DFT code", "values": {"formation energy": -0.424}, "volume_above_measured_percent": -2.5, "vCPU_hours": 2.1, "longest_run": "Our DFT code, r²SCAN0 relaxation (16 atoms, 4×4×4 k-mesh, 4 steps): 2.6 min on 16 vCPUs (Intel Xeon)", "notes_on_the_results": {"notes": ["Its formation energy is from hcp Co (space group P6_3/mmc, antiferromagnetic in the lowest state that our search found in r²SCAN0, unlike the real metal) and black P (space group Cmce; measured enthalpies start from red P or else from white P, which lies higher)."]}}, {"method": "r²SCANh", "program": "our DFT code", "values": {"formation energy": -0.483}, "volume_above_measured_percent": -1.7, "vCPU_hours": 1.8, "longest_run": "Our DFT code, r²SCANh single point (16 atoms, 4×4×4 k-mesh, spin-polarised): 1.7 min on 16 vCPUs (AMD EPYC)"}], "the RPA": [{"method": "RPA", "program": "VASP 6.6.1", "structure_from": "r²SCAN", "qualified_as": {"formation energy": "from ferromagnetic hcp Co"}, "uncertainty_of_the_calculation": {"formation energy": 0.04, "cohesive energy": 0.16}, "notes": ["The RPA's orbitals, r²SCAN's and not PBEsol's, were chosen here partly because they matched measured energies and volumes slightly better, in tests that may have included this crystal."], "values": {"formation energy": -0.48, "cohesive energy": 4.04}}]}, "without_a_value": [{"methods": ["PBE+U in our DFT code"], "why": "It ran, and gave no value of this that we count."}, {"methods": ["SCAN in VASP"], "why": "Our set-up doesn't run it."}, {"methods": ["AFQMC on cohesion, on r²SCAN in our DFT code"], "why": "Our set-up doesn't run it: As it's set up here, AFQMC walks closed shells at one k-point, so it takes only an insulator without moments, and this crystal isn't one."}, {"methods": ["diffusion Monte Carlo on cohesion, on r²SCAN in our DFT code"], "why": "Our set-up doesn't run it: As it's set up here, diffusion Monte Carlo takes only an insulator without moments, and this crystal isn't one."}]}